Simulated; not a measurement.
{"step": "AlCl3* → AlCl2* + Cl*", "covered_by": "CH3*, 12 in the cell, or 8.8 a nm²", "face": "γ-TiAl(110)", "about": "Part of a network of reactions for the thermal atomic layer deposition of TiAl on itself. The slab was cut from the crystal at rev-vdW-DF2's lattice (a = 2.808, c = 4.064 Å), and is 8.4 Å thick, with its lowest 57% of atoms held and Al outermost. Its indices are those of the usual four-atom cell, whose a is √2 times that one. In rev-vdW-DF2 it had the lowest surface energy, by only 1 to 3%, of 8 endings of 5 low-index faces that aren't polar, each in its smallest cell, at chemical potentials midway between those of the film's equilibria with its two neighbouring solids. In rev-vdW-DF2's tests of this slab with Cl, CO and an adatom, a finer k-mesh than the energies' moved an energy of adsorption by up to 0.02 eV (1.3%), a wider cell (where the site was the same) by 0.02 eV (1.4%), and more held layers by 0.09 eV (6.0%), where the percentages are of those energies' mean size. The film is taken to be this form of the crystal, though it may grow in another, or be amorphous. The clean slab has no moment in rev-vdW-DF2, but r²SCAN+rVV10 has a magnetic state that is 5 meV an atom lower, which isn't used.", "method": "Plane-wave PAW DFT in our DFT code. rev-vdW-DF2 made the structures and vibrations, from starts that learned potentials proposed, and r²SCAN+rVV10, optB88-vdW and RPBE are single points on those structures. optB88-vdW is close kin to rev-vdW-DF2, so their agreement shows little. RPBE has no dispersion, so it binds large fragments too weakly, to the slab and to each other. A star marks what is adsorbed. Energies are electronic, with no zero-point energy unless they say so. PET-MAD ran with D3 dispersion. The slab is Al48Ti36, with its lowest 48 atoms held, in a cell of 1.37 nm² by 25 Å, with a dipole correction. Its k-mesh is 2×2 shifted for structures and 3×3 for energies, which are extrapolated from a Gaussian smearing of 0.2 eV. Each energy had a search for lower electronic states. rev-vdW-DF2's also tested for a magnet, and the other methods have spin only where it found one. In a bond or a structure the slab's atoms are marked (s) and the layer's (l), and z is from the slab's highest atom under the layer alone. Atoms count as bonded within 1.22 times the sum of their covalent radii plus 0.1 Å, and hollows of different stacking aren't told apart. Wavenumbers are with the slab held still, so by the reduced mass the stretch of a bond to one of its atoms is too low, by up to about half where that atom is much the lighter. The layer is held still too, so the stretch of a heavy atom's bond to one of its light atoms can be several times too low. The layer's copies are spectators, and whatever the equation names is added to them. Every structure has that same count, which stay whole on the slab but are arranged anew, and its energy is taken against the layer alone, as its own search arranged it, which needn't be the lowest way. What is added can squeeze the spectators into the rest of a small cell, which can cost more than on a wide face at this coverage. Only a metal atom that is added, bare or in a complex, may bond to spectators, and not if one of its ligands is their like. Any other bond to one counts as another species, and so as another step. Whether such a layer would form, or last at a process's temperature, isn't tested here. Each reactant and product is at its lowest found, in a cell of its own with the whole layer. But AlCl3* was sought by landing the free molecule, so a lower form may lie behind a barrier. A path may pass through such a form, and the values still count from the given one.", "the_layer_alone_in_rev-vdW-DF2": {"copies_by_their_bonds": {"C to 1 Al": 10, "C to 1 Al and 2 Ti; H to 1 Ti (×2)": 2}, "it_rebuilds_the_face": "It moves atoms of the slab by up to about 1.5 Å."}, "search": "The learned potential PET-MAD began 18 scans and 40 guesses with the bonds half made, tried tops in 64 further arrangements of the spectators, and refined the lowest. DFT tried 2 of its lowest paths, and a lower one may exist. Moves between sites, of the spectators too, are taken to be faster than the step.", "known_errors": ["Against 15 barriers of small molecules on Ru, Rh, Ir and NiAl, derived from measurements (three are those of functionals that match molecular beams, one of them RPBE), the mean absolute error was 0.41 eV (46% of the mean size) in rev-vdW-DF2, 0.50 (55%) in r²SCAN+rVV10, 0.35 (39%) in optB88-vdW and 0.16 (18%) in RPBE. On average rev-vdW-DF2 put the 7 from the gas 0.56 eV (77%) too low, the 5 splittings on the surface 0.29 eV (31%) too low and the 3 recombinations 0.28 eV (22%) too high. In rev-vdW-DF2, 29 differences between them of over 0.2 eV (0.87 on average) were 58% off, and 86% had the right sign. So rev-vdW-DF2 missed our pass mark (0.2 eV and 25%, with differences under 50% off and 85% right in sign). RPBE met it. Trends between faces are barely tested. No measured case had a halogen, a precursor or a large ligand, or was on Mo or a silicide.", "In all 26 whole reactions that were checked against tabulated enthalpies (of metal halides, carbonyls and RuO₄), all four methods put the way from the gaseous precursor to the film too far uphill, by a mean 1.6 to 1.9 eV a molecule (47% to 57% of the mean size). Their spread doesn't show this error, and how it's shared among the steps is unknown.", "That check is of clean faces. Among spectators only two values were checked, water's binding among O on Ru and CO's barrier to burning among O on Rh (with 0.44 of a layer, against the measured 0.5), and the mean absolute error was 0.18 eV (20% of the mean size) in rev-vdW-DF2, 0.33 (37%) in r²SCAN+rVV10, 0.18 (21%) in optB88-vdW and 0.27 (30%) in RPBE. These are too few for a pass.", "A lower arrangement may exist. A fragment that is no step's reactant has seldom had such a start.", "Of 161 random states and tops on covered faces, a search twice as long from another seed found one lower by over 0.1 eV for 29 (18%), by 1.12 eV at most, and only a higher one for 25. It found one for 1 of the 2 that had none.", "In 14 random cases with no spin in the narrower cells, VASP's r²SCAN+rVV10 gave the saddles' heights over their two ends within 0.008 eV of this program's on average (1.0% of their mean size), and 0.04 eV at worst."], "outcome": "On the lowest proposed path DFT found no saddle, and its products relaxed straight back to the reactants. The path may rise further, so the barrier is a lower bound for it. The top is no stationary point: DFT relaxed it with its reacting coordinates held where PET-MAD's path was highest, and with springs on any other bond within the adsorbate that was about to part.", "top_above_the_reactants_eV": {"covered": {"rev-vdW-DF2": 0.13, "r²SCAN+rVV10": 0.1, "optB88-vdW": 0.14, "RPBE": 0.11, "range": "0.04 eV, 33% of their mean size (0.04 eV without RPBE)"}, "clean": {"rev-vdW-DF2": 0.22, "r²SCAN+rVV10": 0.28, "optB88-vdW": 0.23, "RPBE": 0.25}}, "top_above_the_free_molecule_eV": {"covered": {"rev-vdW-DF2": -0.92, "r²SCAN+rVV10": -1.12, "optB88-vdW": -0.87, "RPBE": 0.94, "range": "2.06 eV, 214% of their mean size (0.25 eV without RPBE)", "signs": "differ, but only by RPBE's"}, "clean": {"rev-vdW-DF2": -1.78, "r²SCAN+rVV10": -1.85, "optB88-vdW": -1.76, "RPBE": -0.97}}, "rates": {"about": "By transition-state theory, at kT/h over the highest in free energy of the top and the two sides, with no tunnelling, diffusion or count of equivalent paths. Where two fragments meet, a constant is per site, and is to be multiplied by both coverages. The adsorbate's atoms vibrate harmonically on a rigid slab, with imaginary modes and those under 50 cm⁻¹ raised to that, which understates the entropy of what is loosely bound. They leave out the layer's own vibrations and the entropy of its arrangements. The products apart have no energy here, so no rise to them is counted.", "°C": [200, 300, 400], "forward": {"rev-vdW-DF2_zero_point_change_to_the_top_eV": 0.0, "rev-vdW-DF2_prefactor_over_the_top_at_300_°C_per_s": "1.5e+12", "log10_rate_constant_per_s": {"rev-vdW-DF2": [10.8, 11.1, 11.2], "r²SCAN+rVV10": [11.1, 11.3, 11.5], "optB88-vdW": [10.7, 10.9, 11.1], "RPBE": [11.0, 11.2, 11.4], "range": [0.4, 0.4, 0.4], "range_without_RPBE": [0.4, 0.4, 0.4]}}, "from_the_gas": {"about": "Of an ideal gas that is trapped at every collision, and then either leaves or takes this step, on 15 sites a nm². It assumes a free way to where the path begins, which may be a ready hole in the layer, so the real chance may be orders of magnitude lower.", "collisions_per_site_and_s_at_10_Pa": [7000.0, 6400.0, 5900.0], "log10_chance_per_collision_if_the_way_in_is_free": {"rev-vdW-DF2": [0.0, 0.0, 0.0], "r²SCAN+rVV10": [0.0, 0.0, 0.0], "optB88-vdW": [0.0, 0.0, -0.1], "RPBE": [-16.1, -14.1, -12.7], "range": [16.1, 14.1, 12.7], "range_without_RPBE": [0.0, 0.0, 0.1]}}}, "in_rev-vdW-DF2": {"apart": {"AlCl3*": "Al to 4 Al and 1 Ti; Cl to 1 Al (×2)"}, "along_the_path": {"before": {"eV_against_the_top_on_the_structures_mesh": 0.0, "parting_Al1–Cl3_Å": 3.13, "bonded": "Al to 4 Al and 1 Ti; Cl to 1 Al (×2); Al to a spectator's C"}, "top": {"eV_against_the_top_on_the_structures_mesh": 0.0, "parting_Al1–Cl3_Å": 3.15, "bonded": "Al to 4 Al and 1 Ti; Cl to 1 Al (×2); Al to a spectator's C"}}, "at_the_top": {"bonds_to_the_slab_Å": {"Al1–Al(s)": [2.56, 2.85, 2.87, 3.08], "Al1–Ti(s)": [2.86], "Cl2–Al(s)": [2.54], "Cl3–Al(s)": [2.22]}, "own_bonds_Å": {"Al1–Cl2": 2.27, "Al1–Cl4": 2.19}, "bader_charge_e": -1.0, "bader_charges_e": {"Al1": 1.43, "Cl2": -0.83, "Cl3": -0.8, "Cl4": -0.8}, "work_function_eV": {"the_layer_alone": 4.31, "with_it": 4.73}, "wavenumbers_cm-1": "75 115 119 127 149 160 193 203 216 266 349 448", "to_the_nearest_spectators_Å": ["Al1–C(l) 2.27", "Cl3–H(l) 2.33", "Cl4–H(l) 2.49"], "structure_Å": "Al1 0.00 0.00 0.80; Cl2 -0.91 -1.86 1.75; Cl3 2.54 -1.68 1.58; Cl4 1.27 1.12 2.17; Ti(s) 0.27 -0.38 -2.03; Al(s) 2.07 -1.82 -0.58; Al(s) -1.55 -1.85 -0.71; Al(s) 2.13 1.05 -0.83; Al(s) -1.78 1.06 -0.70; C(l) -1.94 0.97 1.46; H(l) 4.62 -1.94 0.55; H(l) -0.30 3.03 2.40"}}, "notes": ["In RPBE the reactant lies above the free molecule at this structure, so barriers and rates from that state mean little there."], "doubts": ["The barrier to getting through the layer from the gas has no estimate here, and may be what limits this step.", "Some of these results are doubtful; see the notes after them."], "notes_on_the_results": {"doubts": ["AlCl3*, with the layer, moves an atom of the slab by about 1.9 Å, so it doesn't simply lie on the face as that was cut.", "The top, with the layer, moves an atom of the slab by about 1.92 Å, so it doesn't simply lie on the face as that was cut.", "The top is taken against the reactant's rearranged layer too.", "The layer itself may not last. In rev-vdW-DF2 a structure of it in which one of the slab's atoms left its site lay 0.18 eV lower, and was set aside.", "Another path has a saddle in rev-vdW-DF2, at +0.85 eV from this top."]}, "run_times": ["a search for a fragment's layers with the learned potential PET-MAD (172 atoms): 9,040 s on 16 vCPUs (AMD EPYC).", "anneals by molecular dynamics, and relaxations with a learned potential, and not DFT (132 atoms): 129 s on one shared H100.", "relaxations with a learned potential, and not DFT (132 atoms): 3 s on one shared H100.", "rev-vdW-DF2 relaxation of a slab in our DFT code, 5 runs (132 atoms): 113 to 469 s each on 16 vCPUs (AMD EPYC, Intel Xeon).", "rev-vdW-DF2 single point on a slab in our DFT code, with a search for lower electronic states, 5 runs (132 to 136 atoms): 49 to 1,009 s each on 16 vCPUs (AMD EPYC, Intel Xeon).", "a search for a fragment's poses with the learned potential PET-MAD (88 atoms): 583 s on 16 vCPUs (AMD EPYC).", "a search for a step's saddles with the learned potential PET-MAD, 2 runs (88 to 136 atoms): 718 to 1,957 s each on 16 vCPUs (Intel Xeon).", "a search for a fragment's poses among spectators with the learned potential PET-MAD (136 atoms): 2,762 s on 16 vCPUs (Intel Xeon).", "rev-vdW-DF2 search for a saddle and its ends in our DFT code, with the learned potential PET-MAD choosing the steps (136 atoms): 991 s on 16 vCPUs (Intel Xeon).", "r²SCAN+rVV10 single point on a slab in our DFT code, with a search for lower electronic states, 3 runs (132 to 136 atoms): 274 to 511 s each on 16 vCPUs (AMD EPYC, Intel Xeon).", "optB88-vdW single point on a slab in our DFT code, with a search for lower electronic states, 3 runs (132 to 136 atoms): 72 to 179 s each on 16 vCPUs (AMD EPYC, Intel Xeon).", "RPBE single point on a slab in our DFT code, with a search for lower electronic states, 3 runs (132 to 136 atoms): 54 to 136 s each on 16 vCPUs (AMD EPYC, Intel Xeon).", "rev-vdW-DF2 force constants of an adsorbate by finite differences in our DFT code (136 atoms): 338 s on 16 vCPUs (AMD EPYC)."]}